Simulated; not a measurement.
{"title": "The binding of Ta–Cl pairs in Cu", "host": {"structure": "face-centred cubic", "space_group": "Fm-3m (225)", "sites_in_the_supercell": 108, "its_shortest_side_Å": 10.7}, "method": "Plane-wave PAW DFT in VASP 6.6.1, at 0 K and with no zero-point energy, in one periodic supercell of the ideal crystal. The learned potential PET-MAD proposed starts, and r²SCAN relaxed them. PBEsol and RPBE are single points on those structures, scaled to each one's own volume, and might themselves prefer others. All three share r²SCAN's corrections for a denser k-mesh and for elastic images. Relaxations were at a fixed lattice, at 420 eV on a 2×2×2 shifted mesh. The pairs' began shaken, and any symmetry that they nearly ended with was then made exact. The guests' values are from final single points at 500 eV, on a 4×4×4 shifted mesh, with Gaussian smearing of 0.2 eV extrapolated to none. The denser mesh is 6×6×6 shifted, with r²SCAN's density held, so VASP warns of its stress and forces, which aren't used. The potential relaxed 16 placings of the pair, and r²SCAN 4 of those: the nearest few, and the potential's lowest. So a lower form, or a bound one further apart, can have been missed. Sites are compared without the correction for images, with a replaced atom going to the bulk. Alone, Ta was relaxed with spin. No lone moment over 0.15 μB lasted, and the pairs ran without spin. A run with spin began with a few cycles of PBEsol+U, which aren't meant to converge, so that its moments started full. No value has a U.", "definitions": "A binding energy is the total energy of the two lone guests' cells, less that of the pair's cell and the perfect one, so it's positive where they attract. It's corrected for each cell's elastic energy with its periodic images, by point dipoles in an anisotropic continuum, from r²SCAN's stresses and stiffness in all three methods. Each guest is on the site that r²SCAN found lowest for it alone, of those listed as tried, and may shift in a pair. Only the lowest place of each sort is given, and another, such as a second kind of void, can lie within 0.03 eV. The host lacks only the atoms that the guests replace. No further vacancy, antisite or third guest takes part, and nothing precipitates, though any of those may lie far lower. Spins are collinear, with no spin–orbit coupling. A relaxation volume is that by which the free crystal would swell, and a moment is that in the atom's own sphere. A guest's neighbours are the host's atoms up to 0.35 Å beyond its nearest. A lone guest's offset of under 0.1 Å from its site may only be left from a shaken start.", "lab_check": "Pairs of two substitutional guests narrowly missed one of our marks against measurements. For five first-neighbour pairs of In in Cu and Ag, measured by perturbed angular correlation (tabulated by Baumvol et al., Phys. Rev. B 22, 5115), r²SCAN's mean error is 0.032 eV, or 29% of their mean binding, where the mark was 30%. But its mean error in their differences is 78% of the mean difference, where the mark was 70%. The sign is right in those five, and in five of six others of In in Ag (measured by Sternik and Królas). The sixth, In–Mn, attracts in the lab, while r²SCAN finds next to no binding. No other host, and no non-metal guest, was checked.", "known_errors": "The cell's size is probably the largest error. Going from 108 to 256 atoms moved r²SCAN's binding energy of the closest pair by 0.004 eV (2%) for Al–Al in Cu and 0.005 (10%) for Cu–Cu in Al, but by 0.08 (48%) for Ti–O in Al, whose greatest fell by 0.06 (60%). So one of under about 0.1 eV may be the cell's, even where the methods agree. Relaxing at the coarser settings can leave 0.02 eV, which is 20% of a weak binding of 0.1 eV. In five cases, denser meshes moved r²SCAN's by up to 0.024 eV (at most 14% of a case's largest), and the other two methods', with the shared correction, by up to 0.04 (at most 42%). In two, a higher cutoff with harder datasets moved them by up to 0.008 eV (5%). Those tests moved a lone guest's relaxation volume by up to 1.3 Å³ (20%). A harder search with the same potential, from another seed, found no lower pair in 6 of 6 cases. All these tests were in Al or Cu, but for one of the self-consistent mesh in Mo. Halving the smearing moves a binding energy by 0.005 eV on average (5% of a weak one), and by up to 0.025. No second code has repeated these values.", "host's_volume_per_atom_Å³": {"r²SCAN": 11.39, "PBEsol": 11.31, "RPBE": 12.41}, "lone_guests_in_r²SCAN": {"Ta": {"site": "in place of Cu", "neighbours_Å": "12 Cu at 2.59", "off_its_site_Å": 0.0, "Bader_charge": 1.16, "moment_μB": 0.0, "relaxation_volume_Å³": 7.9, "principal_elastic_dipoles_eV": [8.1, 8.1, 8.1]}, "Cl": {"site": "in place of Cu", "other_sites_tried_eV_above_it": {"between the sites": 2.42}, "neighbours_Å": "2 Cu at 2.59, 3 Cu at 2.60, 2 Cu at 2.62, 2 Cu at 2.63, 1 Cu at 2.64, 2 Cu at 2.65", "off_its_site_Å": 0.04, "Bader_charge": -0.61, "relaxation_volume_Å³": 8.8, "principal_elastic_dipoles_eV": [8.9, 9.0, 9.0]}}, "pairs": [{"distance_Å": 2.48, "binding_energy_eV": {"r²SCAN": 0.035, "PBEsol": 0.064, "RPBE": 0.039}, "of_which_the_corrections_eV": {"for_images": 0.03, "to_the_densest_mesh": -0.007}, "r²SCAN": {"their_sites'_distance_Å": 2.53, "shared_neighbours": 4, "change_in_relaxation_volume_Å³": -0.3, "host's_largest_move_Å": 0.19, "Ta": {"neighbours_Å": "1 Cu at 2.58, 1 Cu at 2.59, 5 Cu at 2.61, 4 Cu at 2.65", "off_its_site_Å": 0.05, "Bader_charge": 1.21}, "Cl": {"neighbours_Å": "1 Cu at 2.54, 2 Cu at 2.60, 2 Cu at 2.64, 2 Cu at 2.65, 2 Cu at 2.69, 2 Cu at 2.74", "off_its_site_Å": 0.06, "Bader_charge": -0.65}}}, {"distance_Å": 4.01, "binding_energy_eV": {"r²SCAN": -0.147, "PBEsol": -0.141, "RPBE": -0.105}, "of_which_the_corrections_eV": {"for_images": 0.028, "to_the_densest_mesh": -0.016}, "r²SCAN": {"their_sites'_distance_Å": 3.57, "shared_neighbours": 0, "change_in_relaxation_volume_Å³": 1.0, "host's_largest_move_Å": 0.13, "Ta": {"neighbours_Å": "4 Cu at 2.58, 8 Cu at 2.60", "off_its_site_Å": 0.04, "Bader_charge": 1.15}, "Cl": {"neighbours_Å": "4 Cu at 2.39, 4 Cu at 2.65", "off_its_site_Å": 0.4, "Bader_charge": -0.6}}}, {"distance_Å": 4.58, "binding_energy_eV": {"r²SCAN": 0.079, "PBEsol": 0.079, "RPBE": 0.088}, "of_which_the_corrections_eV": {"for_images": 0.03, "to_the_densest_mesh": -0.004}, "r²SCAN": {"their_sites'_distance_Å": 4.37, "shared_neighbours": 2, "change_in_relaxation_volume_Å³": 0.1, "host's_largest_move_Å": 0.11, "Ta": {"neighbours_Å": "5 Cu at 2.58, 5 Cu at 2.59, 2 Cu at 2.60", "off_its_site_Å": 0.02, "Bader_charge": 1.16}, "Cl": {"neighbours_Å": "2 Cu at 2.48, 2 Cu at 2.54, 1 Cu at 2.56, 2 Cu at 2.63, 1 Cu at 2.68, 2 Cu at 2.71, 2 Cu at 2.73", "off_its_site_Å": 0.19, "Bader_charge": -0.61}}}, {"distance_Å": 4.96, "binding_energy_eV": {"r²SCAN": 0.105, "PBEsol": 0.11, "RPBE": 0.129}, "of_which_the_corrections_eV": {"for_images": 0.033, "to_the_densest_mesh": 0.003}, "r²SCAN": {"their_sites'_distance_Å": 5.05, "shared_neighbours": 1, "change_in_relaxation_volume_Å³": 0.1, "host's_largest_move_Å": 0.11, "Ta": {"neighbours_Å": "1 Cu at 2.54, 1 Cu at 2.58, 6 Cu at 2.59, 4 Cu at 2.60", "off_its_site_Å": 0.01, "Bader_charge": 1.17}, "Cl": {"neighbours_Å": "1 Cu at 2.43, 4 Cu at 2.59, 2 Cu at 2.61, 4 Cu at 2.67, 1 Cu at 2.69", "off_its_site_Å": 0.1, "Bader_charge": -0.61}}}], "greatest_binding_energy_of_these_eV": {"r²SCAN": 0.105, "PBEsol": 0.11, "RPBE": 0.129}, "the_methods'_agreement": {"the_closest_form": "attracts in r²SCAN, PBEsol and RPBE", "each_method's_lowest_form": "attracts in r²SCAN, PBEsol and RPBE", "methods_that_prefer_another_form_than_r²SCAN's_by_over_0.02_eV": "none"}, "pairing_constant": {"about": "The number of pairs over the product of the lone guests' numbers, all three counted per host atom, in a dilute solution at equilibrium. It's summed over the listed forms that bind, each by its number of orientations, and has no vibrational or magnetic entropy, so it's good only to an order of magnitude at best. It's less sure where a lone guest rattles on its site, as F does in Cu, whose 24 orientations could as well count as one. The guests may not move fast enough to reach it.", "log10_at_100_°C": {"r²SCAN": 2.8, "PBEsol": 2.9, "RPBE": 3.0}, "log10_at_400_°C": {"r²SCAN": 2.3, "PBEsol": 2.3, "RPBE": 2.4}}, "atoms_near_r²SCAN's_lowest_pair_Å": "Ta 0.00 0.00 0.00; Cl 3.51 -3.51 0.00; Cu 1.79 -1.79 0.00; Cu -1.82 1.82 0.00; Cu -1.82 0.00 1.84; Cu 0.00 1.82 1.84; Cu 1.73 -3.60 1.88; Cu -1.82 0.00 -1.84; Cu 0.00 1.82 -1.84; Cu 1.73 -3.60 -1.88; Cu 3.60 -1.73 1.88; Cu 3.60 -1.73 -1.88; Cu 1.83 1.83 0.00; Cu -1.83 -1.83 0.00; Cu 1.83 0.01 1.84; Cu 1.83 0.01 -1.84; Cu -0.01 -1.83 1.84; Cu -0.01 -1.83 -1.84; Cu 1.73 -5.43 0.00; Cu 5.43 -1.73 0.00; Cu 3.59 -5.43 1.86; Cu 5.43 -3.59 1.86; Cu 3.59 -5.43 -1.86; Cu 5.43 -3.59 -1.86; Cu 5.41 -5.41 0.00", "doubts": ["Some of these results are doubtful; see the notes after them."], "notes_on_the_results": {"doubts": ["r²SCAN's binding energy is still +0.10 eV in the farthest form, so further shells, and the guests' periodic images, may matter too."]}, "run_times": ["a reference's energy against its size, by r²SCAN in VASP (1 atoms): 138 s on 32 vCPUs (AMD EPYC).", "a reference's energy against its size, by PBEsol in VASP (1 atoms): 50 s on 32 vCPUs (AMD EPYC).", "a reference's energy against its size, by RPBE in VASP (1 atoms): 55 s on 32 vCPUs (AMD EPYC).", "a relaxation by r²SCAN at the quick settings, in VASP, 11 runs (108 to 109 atoms): 539 to 4,954 s each on 32 vCPUs (AMD EPYC, Intel Xeon).", "the strained host, for its stiffness, by r²SCAN in VASP, 6 runs (1 atoms): 391 to 592 s each on 32 vCPUs (AMD EPYC).", "tests of the perfect cell for a distortion and a moment, by r²SCAN in VASP (108 atoms): 4,659 s on 32 vCPUs (AMD EPYC).", "a single point by r²SCAN at the final settings, and on a denser mesh with its density held, in VASP, 9 runs (108 to 109 atoms): 1,331 to 13,786 s each on 32 vCPUs (AMD EPYC, Intel Xeon).", "a search with the learned potential PET-MAD, 5 runs: 27 to 217 s each on 8 vCPUs (AMD EPYC, Intel Xeon).", "a single point by PBEsol at the final settings, in VASP, 7 runs (108 atoms): 366 to 1,960 s each on 32 vCPUs (AMD EPYC, Intel Xeon).", "a single point by RPBE at the final settings, in VASP, 7 runs (108 atoms): 449 to 2,426 s each on 32 vCPUs (AMD EPYC, Intel Xeon)."]}